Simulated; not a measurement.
{"formula": "Co3Se4", "space_group": "C2/m", "property": "optical response and colour of a metal", "method": {"name": "r²SCAN", "program": "dft", "known_error": "In our tests on 21 metals, its reflectance near 633 nm missed the measured one by 4 percentage points in the median, but by 19 to 28 in copper, TiN and AuAl₂, and in an earlier test by 38 in VN."}, "notes": ["The spectrum is that of independent particles, without local fields or spin–orbit coupling. The free electrons' damping isn't calculated, but taken as 0.1 eV. The transitions between bands are smeared by 0.1 eV, and their lifetimes, which would smooth peaks and dips, are left out.", "A reflectance is a flat surface's at normal incidence, and the colour is that of its mirror reflection in daylight. They and ε are means over polarisations. The film is free-standing and has that mean ε, and the sunlight is AM1.5G. The sphere is far smaller than the wavelength, and a value for a range is a mean over photon energy.", "These are the figures of the magnetic order that is given, and can change much with that order. The plasma energy and colour can be far off if the moments are false.", "The remaining notes are on the crystal's structure and ground state.", "A real form can lie above another if it is made at high pressure or temperature. DFT can also misrank two forms, as r²SCAN puts rutile above anatase, and hcp Co above bcc.", "r²SCAN can give a metal moments that are too large, or that the real one lacks, and can choose the wrong order."], "caution": "The crystal's structure or ground state is in some doubt; see the notes after the results.", "values": {"unscreened_plasma_energy_of_free_electrons_eV": null, "polarisation_of_plasmon_and_onset": "none, as they are those of the mean ε", "lowest_plasmon_eV": null, "interband_onset_eV": null, "reflectance_percent": {"450 nm": 44, "550 nm": 48, "633 nm": 49, "650 nm": 49}, "permittivity_at_633_nm": {"ε1": 4.4, "ε2": 19}, "interband_ε2": {"0.5 eV": 27, "0.75 eV": 31, "1 eV": 27, "1.25 eV": 23, "1.5 eV": 23, "2 eV": 18, "3 eV": 11, "5 eV": 6.8}, "colour_CIELAB": {"L*": 75, "a*": -1, "b*": 4, "C*": 4}, "sunlight_absorbed_by_an_opaque_piece_percent": 50, "daylight_through_a_10_nm_film_percent": 27, "width_of_hyperbolic_range_eV": 0.0, "absorption_of_a_small_sphere_in_water_um2_per_um3": {"400 to 700 nm": 17, "700 to 1350 nm": 4.8}, "mean_interband_ε2_from_800_to_2500_nm": 26}, "structure": {"cell": {"a": 12.323, "b": 3.57, "c": 6.181, "beta": 119.66}, "sites": [["Co", "2a", 0, 0, 0], ["Co", "4i", 0.2544, 0, 0.2438], ["Se", "4i", 0.1337, 0, 0.8035], ["Se", "4i", 0.3633, 0, 0.6968]], "relaxed_in": "r²SCAN", "starting_structure": "a measured one from the Crystallography Open Database"}, "ground_state": {"method": "r²SCAN", "program": "dft", "energy_above_hull_meV_per_atom": 36, "magnetic_order": "antiferromagnetic"}, "notes_on_the_results": {"notes": ["In this method it is a semimetal, whose few free carriers depend on how the Fermi level is smeared. Their plasma energy comes out about 0.7 eV (0.9 at 19° from c, 0.6 at 17° from a and 0.5 at 18° from b), which is too rough to count as a value, and the plasmon gets none either.", "Up to 8 eV, the mean ε₂ of the transitions between bands has a local peak of 33 at 0.8 eV. It is already over 1 at 0.3 eV, the lowest energy that is looked at, so no onset is given.", "At 633 nm, depending on the polarisation, the reflectance runs from 47 to 51%, a contrast of 3 points by the unrounded values.", "The absorption of a small sphere of it in water has no strong, clear peak between 0.5 and 5 eV, but rises to 56 μm² per μm³ by 5 eV. The sphere's plasmon needs ε₁ near −3.5 and a small ε₂.", "From 2.74 eV to 3.47 eV, ε₁ is negative for one polarisation and positive for another, and that is the widest of several such stretches. But to count as hyperbolic it has to be larger in size than ε₂ in both, and no such range is 0.05 eV wide. Within that stretch it comes nearest at 3.00 eV, where ε is −1.2 + 12i nearly perpendicular to the ac plane and 1.9 + 9.8i at 49° from c.", "The remaining notes are on the crystal's structure and ground state.", "The crystal lies 36 meV per atom above another structure of this formula, one from the Materials Project in space group Fd-3m.", "The ground state's bands, in r²SCAN, touch or overlap only slightly, and that functional can close a real gap."]}, "run_times": {"this_property": ["r²SCAN single point with independent-particle optics (14 atoms, 384 k-points, 101 empty bands, spin-polarised): 6.8 h on 16 vCPUs (AMD EPYC)."]}}